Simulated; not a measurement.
{"formula": "SrWO4", "space_group": "P4/nbm", "property": "doping limits", "method": {"name": "r²SCAN supercells of the charged native defects, at one k-point, corrected for their size, and set against HSE06's band edges", "program": "VASP 6.6.1, with our DFT code for the band edges and the permittivity, and pydefect 0.10.1 for the correction", "known_error": "Where two crystals' limits differed by 0.75 eV or more, the one with the lower value had reached the higher measured carrier density in 26 of 26 p-type pairs, mostly against three oxides, and 36 of 47 n-type ones, and in wide gaps the limits can be too hopeful by 0.7 eV or more."}, "notes": ["The limits are from vacancies of Sr, W and O; the vacancy of a whole WO₄ ion; interstitial Sr, W and O; the antisites O on Sr, O on W, Sr on O, W on O, W on Sr and Sr on W. Net charges are in brackets, with any spin. With its electrons paired, each is taken at its usual charges, or, if it has none, at growing charges of both signs, up to one that is too great for it, and beyond 4 only as far as its ions' full charges lead. Unpaired electrons are tried where one of those states has a level for them. A listed state needn't be the defect's stable one anywhere in the gap, and at a high charge may include carriers that the host traps beside it. No molecular ion was calculated as an interstitial. The supercell has 48 atoms, and its images lie 9.7 Å apart. There, at one mean-value k-point, away from Γ, VASP relaxed 71 defect structures with PBEsol, and then, with r²SCAN, each defect's best at each charge that it held. A relaxation stops, often at its first step in the second functional, once it is predicted to gain under 4 meV more in the first or 8 meV in the second, and that gain is counted. One that runs out of steps may have up to 50 meV left. The size correction (after Kumagai and Oba) uses a static permittivity of 8.8 to 9.4 by axis.", "A limit is the Fermi level at which the first of these native defects costs nothing, and says nothing of whether a dopant dissolves or is shallow.", "The remaining notes are on the crystal's structure and ground state.", "In a wide-gap oxide of Ti, V, Nb, Ta, Mo or W, the gap in r²SCAN is typically 0 to 15% below the measured edge of absorption, by our tests."], "structure": {"origin_choice": 2, "cell": {"a": 5.864, "c": 5.079}, "sites": [["Sr", "2a", 0.25, 0.25, 0], ["W", "2d", 0.75, 0.25, 0.5], ["O", "8m", 0.0825, 0.9175, 0.2777]], "relaxed_in": "r²SCAN", "starting_structure": "a guess, made by putting other elements into another crystal's structure, and relaxing or resizing it with learned potentials"}, "values": {"host_band_gap_eV": 5.34, "p_type_limit_above_valence_band_eV": 1.12, "n_type_limit_below_conduction_band_eV": null, "growth_for_these_limits": "the best for each doping"}, "ground_state": {"method": "r²SCAN", "program": "our DFT code", "energy_above_hull_meV_per_atom": 46, "magnetic_order": "none"}, "notes_on_the_results": {"notes": ["Aligned by the mean electrostatic potential, HSE06's valence-band top lies 0.72 eV below r²SCAN's, and its conduction-band bottom 0.39 eV above r²SCAN's, whose gap is 4.22 eV with the supercell's settings. These values leave out spin–orbit coupling, which narrows the ground state's gap by 0.03 eV. HSE06 can make a gap this wide too narrow, and both limits too hopeful. In our tests the limits were up to 0.7 eV too hopeful in main-group oxides and nitrides, and the gaps fell shortest in salts, while those of titanates and a tantalate were about right. The chemical potentials are bounded by the crystal's competing phases, calculated in our DFT code with r²SCAN at 0 K, and by O₂ at 1000 K and 1 bar, with free energies from CODATA and the NIST-JANAF tables. Any lower form of its own formula is ignored.", "p-type limit: 1.12 eV, counted from the valence-band top into the gap. With the Fermi level there, the WO₄ vacancy (2+) costs nothing. This is in the growth that favours p-type doping most, with chemical potentials, counted from the elements at 0 K, of −6.71 eV for Sr, −5.95 eV for W and −1.10 eV for O, in equilibrium with O₂ gas at 1000 K and 1 bar and solid WO₃ from the Materials Project.", "In that growth, with the Fermi level at the valence-band top, the formation energies, in the order in which the donors would pin it, are −2.25 eV for the WO₄ vacancy (2+), −1.89 eV for the O vacancy (2+), −3.34 eV for W on Sr (4+), −2.01 eV for W on Sr (3+, spin 1/2), −0.16 eV for interstitial Sr (2+), 1.57 eV for Sr on O (3+, spin 1/2), 1.29 eV for the O vacancy (+, spin 1/2), 5.04 eV for O on W (3+, spin 1/2), 5.07 eV for W on O (3+, spin 1/2), 7.08 eV for O on W (4+), 4.44 eV for Sr on O (2+), 4.70 eV for O on W (2+, spin 1), 5.19 eV for O on Sr (2+), 3.84 eV for interstitial Sr (+, spin 1/2), 8.50 eV for W on O (2+), 5.11 eV for O on W (+, spin 1/2), 8.53 eV for Sr on O (+, spin 1/2) and 12.10 eV for W on O (+, spin 1/2). Where a defect costs more at a greater charge, by these energies it never takes that charge with the Fermi level in the gap. For interstitial W (6+), O on Sr (4+), O on Sr (+), Sr on O (4+), W on O (4+), W on O (6+) and W on O (8+) there is only a rough estimate from PBEsol, by which each would pin the Fermi level later. Around the WO₄ vacancy (2+), its 8 nearest Sr (at first 3.88 Å away) move about 0.05 Å outwards, and its 4 nearest W (at first 4.15 Å away) move by under 0.05 Å on average, counted from where the ion's middle was.", "n-type limit: not settled, since the whole cell rearranged around O on Sr (4−), which might pin first. The structures that did settle put it at 0.38 eV or more, counted from the conduction-band bottom into the gap. With the Fermi level at that value, the Sr vacancy (2−) and Sr on W (4−) cost nothing. This is with chemical potentials, counted from the elements at 0 K, of −3.77 eV for Sr, 0.00 eV for W and −3.32 eV for O, in equilibrium with elemental W.", "In that growth, with the Fermi level at the conduction-band bottom, the formation energies, in the order in which the acceptors would pin it, are −0.76 eV for the Sr vacancy (2−), −1.52 eV for Sr on W (4−), −0.28 eV for interstitial O (2−), 0.72 eV for the W vacancy (6−), 1.32 eV for Sr on W (3−, spin 1/2), 2.66 eV for the W vacancy (5−, spin 1/2), 1.99 eV for O on Sr (3−, spin 1/2), 4.98 eV for O on W (6−), 5.57 eV for O on W (5−, spin 1/2), 7.73 eV for O on W (4−), 4.38 eV for O on Sr (2−), 2.40 eV for interstitial O (−, spin 1/2), 8.31 eV for O on W (3−, spin 1/2), 7.85 eV for W on O (2−), 10.85 eV for O on W (2−, spin 1), 7.48 eV for O on Sr (−, spin 1/2), 7.77 eV for W on O (−, spin 1/2) and 13.75 eV for O on W (−, spin 3/2). Where a defect costs more at a greater charge, by these energies it never takes that charge with the Fermi level in the gap. For W on O (4−) there is only a rough estimate from PBEsol, by which it would pin the Fermi level later. Around the Sr vacancy (2−), its 8 nearest O (at first 2.60 Å away) move about 0.2 Å outwards.", "The W vacancy (7−), O on W (8−), O on W (7−), Sr on O (2−) and Sr on O (−) are left out, since each doesn't hold that charge here, and gives electrons to the conduction band or to distant atoms. Whether a defect holds a charge was tested only in PBEsol or r²SCAN, so a state that is left out might be held with the Fermi level between r²SCAN's band edge and HSE06's. A hole or an electron in a wide orbital that is made of a band's own states is taken to move with that band's edge from r²SCAN to HSE06. The formation energies above include that change, which is 1.44 eV for O on W (4+).", "The remaining notes are on the crystal's structure and ground state.", "The crystal's relaxation began in space group P2/c with 12 atoms in the primitive cell, and ended within 0.03 Å of the higher symmetry of space group P4/nbm.", "The crystal lies 46 meV per atom above another structure of this formula, one from the Materials Project in space group I4_1/a."]}, "run_times": {"this_property": ["Our DFT code, r²SCAN single point (12 atoms, 48 k-points): 6 s on 4 vCPUs (AMD EPYC).", "Our DFT code, HSE06 single point with band energies (12 atoms, 36 k-points, bands at 1 k-point): 20 s on 16 vCPUs (AMD EPYC).", "Our DFT code, r²SCAN single point with band energies (12 atoms, 108 k-points, bands at 4 k-points): 7 s on 4 vCPUs (AMD EPYC).", "Our DFT code, r²SCAN DFPT Γ-point phonons, permittivity and Born charges with their ground state (12 atoms, 48 k-points, further k-points of its own for the field's response): 15 s on 16 vCPUs (AMD EPYC).", "pydefect, finite-size charge corrections, 110 runs: 2 to 3 s each on 4 vCPUs (AMD EPYC), summing to 4.6 min.", "Its runs, timed or not, include those on the perfect crystal, and any on an element, but not those behind its hull of competing phases."]}}